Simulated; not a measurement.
{"formula": "MgMnPt2", "space_group": "P4/mmm", "property": "relaxed structure and formation energy", "method": {"name": "r²SCAN", "program": "our DFT code", "known_error": "On magnetic metals in our tests, it missed measured formation enthalpies by 0.08 eV per atom and volumes by 2% on average. Its competing phases and elements may have used any of our builds. Put on one zero, their energies agreed within 0.13 meV per atom in nine of ten, but about one magnetic run in fifty ended in another state."}, "notes": ["A learned potential took the relaxation's first steps, and DFT finished it. No distortion of lower symmetry was looked for, except any that an order of spins or orbitals brings, so the crystal may be unstable against one.", "The values with spin–orbit coupling rest on a further run, with no atom moved and the spins started along c. All the others leave it out. In our tests on six compounds, our DFT code and VASP differed by 0.01 eV per atom on average in the coupling's effect on the formation energy.", "The hull is built from a list of measured and predicted phases of these elements, in the same method. Most of those were relaxed by a learned potential and then loosely by DFT, which in a few left the potential's cell as it was.", "In our tests the cohesive energies of 22 transition metals missed by 0.4 eV per atom on average, and a compound carries its elements' errors in proportion.", "The states at the Fermi level are averaged over about 0.1 eV.", "The formation energy is relative to hcp Mg, antiferromagnetic δ-Mn (lower in r²SCAN than its usual form) and fcc Pt.", "r²SCAN can give a metal moments that are too large, or that the real one lacks, and can choose the wrong order."], "structure": {"cell": {"a": 2.902, "c": 7.184}, "sites": [["Mg", "1a", 0, 0, 0], ["Mn", "1b", 0, 0, 0.5], ["Pt", "2h", 0.5, 0.5, 0.2542]], "relaxed_in": "r²SCAN", "before_relaxation": {"source": "a calculated one from the Alexandria database", "space_group": "P4/mmm", "cell": {"a": 2.933, "c": 7.2}, "sites": [["Mg", "1a", 0, 0, 0], ["Mn", "1b", 0, 0, 0.5], ["Pt", "2h", 0.5, 0.5, 0.2584]]}}, "values": {"formation_energy_eV_per_atom": -0.82, "energy_above_hull_meV_per_atom": 16, "cohesive_energy_eV_per_atom": 4.9, "band_gap_eV": 0.0, "states_at_fermi_level_per_eV_per_atom": 0.2, "unenhanced_sommerfeld_coefficient_mJ_per_K2_per_mol_of_atoms": 0.47, "density_g_per_cm3": 12.89, "volume_Å3_per_atom": 15.12, "magnetic_order": "antiferromagnetic", "kind_of_order_is_decided_in_this_method": true, "net_moment_μB_per_formula_unit": 0.0, "formation_energy_with_spin_orbit_eV_per_atom": -0.788, "band_gap_with_spin_orbit_eV": 0.0, "states_at_fermi_level_with_spin_orbit_per_eV_per_atom": 0.2, "dimensions_of_bonding": 3, "is_polar": false, "nearest_neighbours_Å": {"Mn–Pt": 2.71, "Mg–Pt": 2.75}, "neighbours": {"Mg": "8 Pt at 2.75 Å and 4 Mg at 2.90 Å [cuboctahedron]", "Mn": "8 Pt at 2.71 Å and 4 Mn at 2.90 Å [cuboctahedron]", "Pt": "4 Mn at 2.71 Å, 4 Mg at 2.75 Å and 4 Pt at 2.90 Å [cuboctahedron]"}, "shortest_distances_of_other_pairs_Å": {"Mg–Mn": 3.59}, "lowest_mixture_of_other_formulas": [{"formula": "MgPt", "space_group": "P4/mmm", "share_of_atoms": 0.5, "formation_energy_eV_per_atom": -0.912, "structure_is_by_analogy": true}, {"formula": "MnPt", "space_group": "P4/mmm", "share_of_atoms": 0.5, "formation_energy_eV_per_atom": -0.76, "structure_is_from": "the Materials Project"}], "energy_above_that_mixture_meV_per_atom": 16}, "notes_on_the_results": {"notes": ["Another structure of this formula, one from the Materials Project in space group Fm-3m, lies 58 meV per atom above the crystal.", "Its electrons could fill whole bands, but these overlap the next by at least 1.71 eV."]}, "run_times": {"relaxation_and_ground_state": ["The learned potential PET-OMat, first guess at the structure, which DFT may not use (4 atoms): 9 s on 4 vCPUs (AMD EPYC).", "Our DFT code, r²SCAN single point, 11 runs (spin-polarised): from 4 s (4 atoms, 144 k-points) to 30 s (8 atoms, 384 k-points, light settings) on 4 vCPUs (Intel Xeon), summing to 2.9 min.", "Our DFT code, r²SCAN single point, 2 runs (16 atoms, 192 k-points, spin-polarised, light settings): 18 to 20 s each on 16 vCPUs (Intel Xeon).", "Our DFT code, r²SCAN relaxation (4 atoms, 600 k-points, spin-polarised, 5 steps): 20 s on 4 vCPUs (Intel Xeon).", "Our DFT code, r²SCAN relaxation, 4 runs (spin-polarised): from 11 s (8 atoms, 300 k-points, 5 steps) to 28 s (4 atoms, 3,388 k-points, 5 steps) on 16 vCPUs (Intel Xeon), summing to 71 s.", "Our DFT code, r²SCAN single point with band energies (8 atoms, 720 k-points, bands at 186 k-points, spin-polarised): 24 s on 16 vCPUs (Intel Xeon).", "Our DFT code, r²SCAN single point with density of states (8 atoms, 144 k-points, 1,152-point k-mesh for the density of states, spin-polarised): 18 s on 4 vCPUs (Intel Xeon).", "Our DFT code, r²SCAN+SOC single point with density of states (8 atoms, 144 k-points, 1,152-point k-mesh for the density of states): 28 s on 16 vCPUs (Intel Xeon).", "Together these used 58 vCPU-minutes."]}}